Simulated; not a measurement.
{"formula": "LaCe2GeN5", "space_group": "I4/mcm", "property": "relaxed structure and formation energy", "method": {"name": "r²SCAN", "program": "dft", "known_error": "On compounds other than oxides and halides in our tests, it missed measured formation enthalpies by 0.06 eV per atom and volumes by 1.6% on average. Its competing phases and elements may have used any of our builds. Put on one zero, their energies agreed within 0.13 meV per atom in nine of ten, but about one magnetic run in fifty ended in another state."}, "notes": ["A learned potential took the relaxation's first steps, and DFT finished it. No distortion of lower symmetry was looked for, except any that an order of spins or orbitals brings, so the crystal may be unstable against one.", "The hull is built from a list of measured and predicted phases of these elements, in the same method. Most of those were relaxed by a learned potential and then loosely by DFT, which in a few left the potential's cell as it was.", "A label such as N1 counts that element's sites, in the structure's order.", "The formation energy is relative to double hcp La, fcc Ce, diamond Ge and N₂ molecules.", "Our list of phases has no other structure of this formula, so none was compared."], "values": {"formation_energy_eV_per_atom": -1.307, "energy_above_hull_meV_per_atom": 0, "cohesive_energy_eV_per_atom": 5.72, "band_gap_eV": 0.99, "gap_is_direct": false, "least_direct_gap_eV": 1.03, "density_g_per_cm3": 7.44, "volume_Å3_per_atom": 13.93, "magnetic_order": "none", "dimensions_of_bonding": 3, "is_polar": false, "nearest_neighbours_Å": {"Ge–N": 1.86, "Ce–N": 2.27, "La–N": 2.82}, "neighbours": {"La": "10 N at 2.82 Å, 4 Ge at 3.33 Å and 8 Ce at 3.73 Å", "Ce": "8 N (2 at 2.27, 2 at 2.44 and 4 at 2.73 Å), 2 Ge at 3.30 Å, 5 Ce (1 at 3.43 and 4 at 3.45 Å) and 4 La at 3.73 Å", "Ge": "4 N at 1.86 Å, 4 Ce at 3.30 Å and 4 La at 3.33 Å [GeN₄ tetrahedron, angles 98 to 116°]", "N1": "4 Ce at 2.44 Å and 2 La at 2.82 Å", "N2": "1 Ge at 1.86 Å, 3 Ce (1 at 2.27 and 2 at 2.73 Å) and 2 La at 2.82 Å"}, "lowest_mixture_of_other_formulas": [{"formula": "Ce3N4", "space_group": "R-3m", "share_of_atoms": 0.518, "formation_energy_eV_per_atom": -1.582, "structure_is_by_analogy": true}, {"formula": "La5Ge3N9", "space_group": "Aea2", "share_of_atoms": 0.27, "formation_energy_eV_per_atom": -1.076, "structure_is_by_analogy": true}, {"formula": "La3Ge6N11", "space_group": "P4bm", "share_of_atoms": 0.212, "formation_energy_eV_per_atom": -0.705, "structure_is_by_analogy": true}], "energy_above_that_mixture_meV_per_atom": -47}, "structure": {"cell": {"a": 6.661, "c": 11.299}, "sites": [["La", "4a", 0, 0, 0.25], ["Ce", "8h", 0.1819, 0.6819, 0], ["Ge", "4b", 0, 0.5, 0.25], ["N", "4c", 0, 0, 0], ["N", "16l", 0.1484, 0.6484, 0.358]], "relaxed_in": "r²SCAN", "before_relaxation": {"source": "a calculated one from the Alexandria database", "space_group": "I4/mcm", "cell": {"a": 6.679, "c": 11.367}, "sites": [["La", "4a", 0, 0, 0.25], ["Ce", "8h", 0.1815, 0.6815, 0], ["Ge", "4b", 0, 0.5, 0.25], ["N", "4c", 0, 0, 0], ["N", "16l", 0.1493, 0.6493, 0.3583]]}}, "notes_on_the_results": {"notes": ["Through its 10 N, La shares faces with 8 Ce, edges with 4 La and 4 Ge, and corners with 2 La and 8 Ce. Through its 8 N, Ce shares faces with 4 La and 5 Ce, edges with 2 Ge, and corners with 4 La, 2 Ce and 2 Ge. Through its 4 N, Ge shares edges with 4 La and 4 Ce, and corners with 4 Ce.", "The relaxed crystal is itself among the listed phases, one from Alexandria.", "No moments survive from a start with parallel spins.", "The band gap is indirect, from the zone-boundary point k = (0, 0, 1) to Γ. The least direct gap lies at the zone-boundary point k = (0, 0, 1). Here k is in the reciprocal axes of the conventional cell.", "At its size, the gap in r²SCAN is typically 20 to 40% too narrow, by our tests, and can be under half the real one."]}, "run_times": {"relaxation_and_ground_state": ["The learned potential PET-MAD, first guess at the structure, which DFT may not use (18 atoms): 15 s on 4 vCPUs (AMD EPYC).", "r²SCAN single point, 2 runs (18 atoms): 30 s (144 k-points) and 36 s (36 k-points, spin-polarised) on 4 vCPUs (Intel Xeon).", "r²SCAN relaxation (18 atoms, 36 k-points, 6 steps): 22 s on 4 vCPUs (Intel Xeon).", "r²SCAN relaxation (18 atoms, 75 k-points, 2 steps): 10 s on 16 vCPUs (Intel Xeon).", "r²SCAN single point with band energies (18 atoms, 5×5×5 k-mesh, bands at 61 k-points): 23 s on 16 vCPUs (Intel Xeon).", "r²SCAN single point with band energies (18 atoms, 5×5×5 k-mesh, bands at 6 k-points): 16 s on 4 vCPUs (Intel Xeon).", "Together these used 17 vCPU-minutes."]}}